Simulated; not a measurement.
{"material": "amorphous SiO₂/largely crystalline HfO₂ with an oxide layer of 50% Ag and 50% Ba", "family": "dipole layers between amorphous silica and largely crystalline hafnia", "design": {"dopant": "Ag", "codopant": "Ba", "share": 50}, "added_cations_1e14_per_cm2": {"Ag": 3.63, "Ba": 3.63}, "method": "Learned potentials made this structure. NEP89 quenched the two films, and PET-MAD relaxed them, and then, with every mass set to 25 u, melted the middle of the stack at 5000 K, held it at 3200 K for 4.5 ps, cooled it to 1400 K in 9 ps and then to 100 K, and relaxed it. r²SCAN at 500 eV (PAW, Γ point, dipole correction) then relaxed it for up to 12 steps, towards 0.12 eV/Å. Atoms tagged 0 stayed where the potentials put them, and those tagged 2 moved as one body. The undoped stacks' and crystalline oxides' values were calculated beforehand in the DFT code, with the same PAW files. A threshold shift is the vacuum step of a blank, which is the same stack with a layer of HfO₂, less this stack's.", "check_against_measurements": "This method missed its check: for six elements, differences between mean shifts were 0.32 V off, where 0.25 was allowed and predicting no change gives 0.44. That supports a large change's direction, and not its size. The other quantities are unchecked. No measured shift was compared for Ag. No measured shift was compared for Ba.", "limits": "There is no silicon channel, gate metal or fixed charge, and the layer was put at the interface by hand. The potentials have no explicit long-range electrostatics. PET-MAD's energies favour large dipoles more than r²SCAN's do, so it probably exaggerates differences between layers. The slab's free faces can set its gap. The melt's height is fixed by an assumed volume for each oxide, which the added thickness mostly repeats.", "note": "This is one small glass. Its step scatters from glass to glass by 0.6 to 1.2 V, depending on the layer, so only the mean of many is a prediction. A state's shares are as the DFT code divides it among the atoms, and another division would give other shares.", "zero_of_the_shifts": "The blank only adds HfO₂ to HfO₂, which should shift nothing, yet its vacuum step lies 0.26 ± 0.05 V from that of the stack with no layer, for an unknown cause. So the zero of these shifts is unsure by about that much, and those from the blank were mostly more negative than the measured ones.", "threshold_shift_of_all_cells_V": {"mean": -1.157, "standard_error": 0.089, "cells": 121, "mean_from_the_stack_with_no_layer": -0.899}, "r2SCAN": {"vacuum_step_hafnia_less_silica_eV": 0.968, "slab_gap_eV": 2.297, "highest_filled_state_shares": {"O": 0.47, "Si": 0.0, "Hf": 0.03, "Ag": 0.5, "Ba": 0.0}, "lowest_empty_state_shares": {"O": 0.67, "Si": 0.2, "Hf": 0.0, "Ag": 0.05, "Ba": 0.08}, "threshold_shift_V": -2.306, "largest_force_left_eV_per_angstrom": 0.081, "dopants": {"Ag": {"effective_coordination_number": 2.4, "oxygen_bond_angstrom": 2.167, "share_of_its_oxygens_on_Si": 0.44, "share_of_its_oxygens_on_Hf": 0.67}, "Ba": {"effective_coordination_number": 5.13, "oxygen_bond_angstrom": 2.732, "share_of_its_oxygens_on_Si": 0.56, "share_of_its_oxygens_on_Hf": 0.5}}, "Si_O_Si_bridges": 42, "oxygens_on_one_Si": 12, "O_O_bonds": 0}, "structure_from_the_learned_potentials": {"cell_angstrom": [10.5, 10.5, 30.0], "elements": "O Si O O O O Si O O O Si O O O Si O O Si O Si O Si O O O Si O Si Si O Si Si O O O O Si O O O O O Si O O O O O Si Si Si Si O O O O O O O O Si O O Si Si Si O O Si O Si O Hf O O O Hf Hf Hf O O O Hf Hf O O O Hf Hf O O Hf O O O O Hf O O Hf Hf Hf O O O O O O Hf O Hf O O O O O Hf O Hf Hf O Hf O Hf O O O O O O Hf O Hf O O O O O Hf Hf O O O O Ag O Ba Ba O O Ag Ag Ba Ba O O Ag O", "tags": "10101111011001011011101010001011110111000010000100101010010000010110110022222221112212211212111112211222112221112121212121212121221122121211121111111111111111", "positions_angstrom": [[7.881, 0.977, 13.511], [9.276, 6.598, 9.155], [2.536, 0.082, 13.824], [2.996, 5.014, 5.438], [8.123, 3.494, 10.43], [2.599, 6.874, 15.792], [3.645, 5.633, 16.154], [7.724, 9.29, 12.09], [1.563, 6.036, 7.169], [8.684, 6.162, 10.579], [0.441, 3.352, 12.63], [9.256, 2.443, 7.723], [2.486, 1.594, 9.163], [5.168, 0.547, 13.446], [8.118, 1.306, 7.612], [8.873, 0.987, 11.07], [4.473, 4.609, 12.364], [5.619, 5.34, 8.709], [3.441, 2.184, 12.477], [3.666, 1.172, 13.774], [10.193, 10.111, 12.878], [3.418, 9.474, 7.692], [4.302, 4.817, 14.844], [8.483, 7.932, 8.637], [6.087, 2.927, 13.941], [4.455, 5.193, 6.141], [5.246, 6.572, 5.779], [1.819, 4.564, 6.506], [6.413, 1.554, 13.131], [4.248, 5.209, 7.799], [4.989, 3.361, 15.064], [1.704, 2.836, 9.946], [9.752, 4.404, 12.212], [7.566, 8.011, 16.178], [0.328, 7.123, 9.102], [5.283, 7.176, 12.286], [8.735, 0.002, 12.411], [2.874, 3.821, 10.473], [0.644, 3.569, 9.01], [4.739, 2.2, 7.855], [10.146, 8.079, 6.728], [4.772, 8.794, 7.117], [1.118, 7.386, 16.354], [6.522, 4.073, 8.19], [7.016, 1.912, 6.578], [3.622, 9.763, 9.295], [6.17, 6.789, 8.237], [6.416, 1.787, 11.495], [5.922, 2.996, 7.099], [5.887, 7.631, 6.864], [7.696, 1.93, 10.492], [8.675, 8.676, 7.211], [0.018, 2.542, 13.917], [8.685, 10.321, 7.26], [0.872, 2.361, 11.291], [0.257, 4.085, 6.403], [2.465, 3.141, 7.027], [4.134, 7.855, 18.641], [2.119, 8.528, 7.545], [7.323, 1.287, 9.026], [10.026, 3.853, 7.856], [3.101, 0.407, 6.959], [5.366, 3.873, 5.839], [5.59, 5.665, 11.904], [0.922, 7.451, 7.608], [8.409, 4.775, 11.409], [7.096, 5.115, 12.296], [9.201, 5.213, 8.256], [3.178, 3.747, 12.083], [5.518, 5.511, 10.267], [3.167, 1.871, 7.707], [7.318, 8.254, 6.374], [9.752, 2.394, 23.032], [8.397, 9.398, 24.493], [3.147, 5.894, 24.502], [8.397, 5.893, 24.494], [9.765, 5.892, 23.025], [7.096, 4.141, 24.131], [9.765, 9.395, 23.024], [2.306, 5.578, 19.91], [4.456, 2.307, 20.983], [6.792, 8.77, 19.288], [1.85, 7.643, 24.132], [7.102, 7.644, 24.124], [4.69, 3.968, 18.787], [8.339, 0.658, 22.542], [5.947, 2.396, 24.56], [0.366, 2.135, 19.062], [8.008, 7.482, 20.221], [3.089, 4.136, 22.551], [9.752, 5.97, 20.867], [1.842, 0.646, 24.139], [7.444, 3.351, 19.051], [4.091, 0.976, 18.518], [5.542, 3.187, 16.552], [10.303, 7.528, 15.409], [3.293, 0.74, 20.339], [0.695, 2.394, 24.562], [5.618, 4.141, 22.747], [3.293, 2.665, 17.632], [3.682, 4.187, 20.442], [4.513, 5.894, 23.03], [0.369, 4.141, 22.749], [5.957, 5.899, 24.552], [1.817, 4.231, 12.823], [7.249, 5.711, 20.623], [3.101, 7.646, 22.548], [5.617, 0.648, 22.748], [4.501, 2.395, 23.039], [9.595, 2.404, 20.838], [0.533, 6.042, 19.294], [2.337, 2.807, 19.549], [5.958, 9.392, 24.554], [1.435, 1.987, 17.295], [5.628, 7.645, 22.736], [5.024, 9.025, 16.135], [7.096, 0.647, 24.131], [4.073, 9.457, 20.881], [4.512, 9.396, 23.032], [5.839, 7.962, 17.568], [3.138, 2.397, 24.52], [3.325, 7.544, 20.342], [8.34, 4.135, 22.543], [6.445, 4.561, 17.822], [0.706, 5.897, 24.556], [0.541, 6.152, 17.283], [3.146, 9.397, 24.504], [5.042, 6.088, 16.886], [0.369, 0.648, 22.748], [3.088, 0.658, 22.553], [8.841, 6.678, 16.78], [10.197, 4.16, 19.017], [1.844, 4.141, 24.138], [8.389, 2.396, 24.511], [1.172, 8.82, 17.179], [0.38, 7.644, 22.739], [9.372, 9.222, 20.737], [8.352, 7.646, 22.538], [0.094, 9.388, 19.163], [8.598, 4.216, 20.426], [1.393, 7.942, 19.855], [0.705, 9.391, 24.555], [7.25, 6.425, 18.216], [4.494, 5.968, 20.973], [9.25, 3.691, 15.189], [2.837, 4.486, 16.917], [7.324, 0.748, 20.05], [5.916, 8.861, 10.397], [1.357, 0.381, 19.879], [8.046, 4.866, 16.407], [3.247, 9.765, 17.249], [7.673, 8.527, 14.143], [1.766, 10.151, 11.376], [0.294, 0.316, 15.379], [3.791, 2.179, 15.083], [9.714, 0.587, 18.399], [4.941, 8.136, 14.232], [9.468, 7.572, 18.673]]}, "structure_after_r2SCAN": {"cell_angstrom": [10.5, 10.5, 30.0], "elements": "O Si O O O O Si O O O Si O O O Si O O Si O Si O Si O O O Si O Si Si O Si Si O O O O Si O O O O O Si O O O O O Si Si Si Si O O O O O O O O Si O O Si Si Si O O Si O Si O Hf O O O Hf Hf Hf O O O Hf Hf O O O Hf Hf O O Hf O O O O Hf O O Hf Hf Hf O O O O O O Hf O Hf O O O O O Hf O Hf Hf O Hf O Hf O O O O O O Hf O Hf O O O O O Hf Hf O O O O Ag O Ba Ba O O Ag Ag Ba Ba O O Ag O", "tags": "10101111011001011011101010001011110111000010000100101010010000010110110022222221112212211212111112211222112221112121212121212121221122121211121111111111111111", "positions_angstrom": [[8.008, 0.75, 13.463], [9.276, 6.598, 9.155], [2.692, -0.075, 13.748], [2.996, 5.014, 5.438], [8.294, 3.362, 10.45], [3.031, 6.591, 15.845], [4.052, 5.343, 16.229], [7.902, 9.035, 12.069], [1.563, 6.036, 7.169], [8.79, 6.068, 10.589], [0.538, 3.231, 12.65], [9.256, 2.443, 7.723], [2.486, 1.594, 9.163], [5.295, 0.358, 13.314], [8.118, 1.306, 7.612], [8.964, 0.766, 11.01], [4.571, 4.472, 12.347], [5.619, 5.34, 8.709], [3.541, 2.046, 12.411], [3.818, 1.016, 13.692], [10.311, 9.93, 12.897], [3.418, 9.474, 7.692], [4.637, 4.59, 14.857], [8.483, 7.932, 8.637], [6.308, 2.722, 13.904], [4.455, 5.193, 6.141], [5.246, 6.572, 5.779], [1.819, 4.564, 6.506], [6.566, 1.358, 13.094], [4.248, 5.209, 7.799], [5.252, 3.113, 15.075], [1.714, 2.829, 9.945], [9.847, 4.306, 12.278], [8.057, 7.639, 16.2], [0.328, 7.123, 9.102], [5.39, 7.042, 12.35], [8.86, -0.216, 12.39], [2.904, 3.782, 10.478], [0.644, 3.569, 9.01], [4.739, 2.2, 7.855], [10.146, 8.079, 6.728], [4.772, 8.794, 7.117], [1.519, 7.056, 16.355], [6.522, 4.073, 8.19], [7.016, 1.912, 6.578], [3.622, 9.763, 9.295], [6.17, 6.789, 8.237], [6.546, 1.643, 11.474], [5.922, 2.996, 7.099], [5.887, 7.631, 6.864], [7.829, 1.804, 10.499], [8.675, 8.676, 7.211], [0.192, 2.273, 13.851], [8.685, 10.321, 7.26], [0.896, 2.309, 11.261], [0.257, 4.085, 6.403], [2.465, 3.141, 7.027], [4.625, 7.491, 18.692], [2.119, 8.528, 7.545], [7.323, 1.287, 9.026], [10.026, 3.853, 7.856], [3.101, 0.407, 6.959], [5.366, 3.873, 5.839], [5.681, 5.544, 11.916], [0.922, 7.451, 7.608], [8.53, 4.667, 11.422], [7.184, 4.981, 12.259], [9.201, 5.213, 8.256], [3.268, 3.623, 12.079], [5.552, 5.487, 10.269], [3.167, 1.871, 7.707], [7.318, 8.254, 6.374], [10.275, 2.008, 23.067], [8.92, 9.012, 24.528], [3.67, 5.508, 24.538], [8.92, 5.507, 24.529], [10.288, 5.507, 23.06], [7.619, 3.755, 24.166], [10.288, 9.009, 23.059], [2.775, 5.204, 19.977], [4.945, 1.919, 21.007], [7.306, 8.395, 19.345], [2.373, 7.257, 24.167], [7.625, 7.258, 24.159], [5.136, 3.601, 18.822], [8.862, 0.272, 22.577], [6.47, 2.01, 24.595], [0.84, 1.761, 19.111], [8.517, 7.114, 20.316], [3.612, 3.75, 22.586], [10.262, 5.594, 20.896], [2.365, 0.26, 24.174], [7.893, 3.01, 19.076], [4.501, 0.619, 18.525], [5.846, 2.861, 16.534], [10.719, 7.164, 15.396], [3.78, 0.354, 20.377], [1.218, 2.008, 24.597], [6.141, 3.755, 22.782], [3.727, 2.333, 17.69], [4.151, 3.809, 20.499], [5.036, 5.508, 23.065], [0.892, 3.755, 22.784], [6.48, 5.513, 24.587], [1.922, 4.09, 12.856], [7.759, 5.344, 20.685], [3.624, 7.26, 22.583], [6.14, 0.262, 22.783], [5.024, 2.009, 23.074], [10.085, 2.029, 20.855], [1.023, 5.67, 19.314], [2.79, 2.448, 19.602], [6.481, 9.006, 24.589], [1.868, 1.65, 17.319], [6.151, 7.26, 22.771], [5.565, 8.758, 16.242], [7.618, 0.261, 24.166], [4.57, 9.078, 20.907], [5.035, 9.01, 23.067], [6.331, 7.613, 17.641], [3.661, 2.011, 24.555], [3.806, 7.162, 20.388], [8.862, 3.749, 22.578], [6.86, 4.194, 17.857], [1.228, 5.511, 24.591], [0.976, 5.819, 17.292], [3.669, 9.011, 24.539], [5.477, 5.759, 16.92], [0.892, 0.262, 22.784], [3.611, 0.272, 22.588], [9.282, 6.294, 16.847], [10.665, 3.797, 19.029], [2.367, 3.755, 24.174], [8.912, 2.01, 24.546], [1.556, 8.493, 17.18], [0.902, 7.259, 22.774], [9.878, 8.849, 20.779], [8.875, 7.26, 22.573], [0.579, 9.017, 19.196], [9.085, 3.851, 20.452], [1.891, 7.574, 19.84], [1.228, 9.005, 24.59], [7.69, 6.038, 18.252], [4.988, 5.584, 20.998], [9.522, 3.335, 15.206], [3.264, 4.174, 16.98], [7.849, 0.363, 20.125], [5.85, 8.896, 10.637], [1.832, 0.01, 19.913], [8.42, 4.507, 16.432], [3.66, 9.368, 17.258], [8.061, 8.16, 14.14], [1.76, 10.12, 11.368], [0.602, 0.035, 15.495], [4.033, 1.967, 15.012], [10.185, 0.212, 18.418], [5.319, 7.901, 14.36], [9.929, 7.186, 18.723]]}, "run_times": ["melt and quench of 2 cells with the learned potential PET-MAD, 64 runs (158 atoms): 1,926 to 5,491 s each on 4 vCPUs (AMD EPYC, Intel Xeon).", "r²SCAN relaxation, 122 runs (158 atoms): 113 to 1,238 s each on 16 vCPUs (AMD EPYC, Intel Xeon).", "HSE06 single point, 3 runs (158 atoms): 436 to 869 s each on 16 vCPUs (AMD EPYC, Intel Xeon)."]}